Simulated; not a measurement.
{"material": "amorphous Pr₀.₆Ge₀.₄O₁.₇ on GaN", "family": "amorphous insulators on GaN and silicon carbide", "design": {"channel": "GaN", "host": "Pr", "guest": "Ge", "share": 0.4, "nitrogen": 0}, "what": "one cell of amorphous Pr₀.₆Ge₀.₄O₁.₇", "formula": "Pr22Ge15O63", "method": "Quenched from the melt with the learned potential PET-MAD, which also gave the vibrations, and relaxed with its cell in r²SCAN (our DFT code). The gap with vibrations is from one snapshot, so its difference from the gap at rest is noisy. A gap is at Γ. It passes over one filled level for every 20 anions, and up to as many empty ones that are spread over fewer than ten atoms. The optical permittivity is from r²SCAN in VASP.", "check_against_measurements": {"summary": "Barriers for holes were compared with 18 photoemission values from three groups, mostly of simple oxides on GaN. A change of insulator within one group's values was 0.63 eV off, against 1.03 eV for predicting no change, but among the metal oxides alone it was hardly better than predicting no change. Barriers for electrons failed the same check (1.6 eV off, no better than no change), and oxynitrides, the interface's own dipole and the other properties are unchecked.", "properties": {"barrier for holes": {"bar": "missed, with an error in a change of 0.63 eV, where 0.5 was allowed and predicting no change gives 1.03", "least_change_taken_as_resolved": "0.65 eV"}}, "failed": {"barrier for electrons": "an error in a change of 1.63 eV, against a bar of 0.50 and 1.60 for predicting no change"}}, "known_limit": "Against 12 measured cases on GaN and SiC, ten of this method's conduction edges were within about 0.8 eV, as often high as low. MgO's was about 3 eV too low, and that of an oxide of Al and Ti 1.5 eV too high. So a change in the barrier for electrons between insulators was no better than predicting none. Where our DFT code holds a lanthanide's 4f shell in the core, it uses pslibrary's PAW files with an added f projector. That projector was set by agreement with VASP, so a repeat in VASP isn't wholly independent.", "caveats": ["The learned potential treated Pr as La. DFT has Pr with its 4f shell in the core, so the edges leave out any 4f levels.", "By our own rule, a cell is partly crystallised if its cations' strongest Bragg peak is over half a perfect crystal's. Glassy ones have 0.15 to 0.4 of it, and some lie between.", "The hybrid's gaps of these glasses can miss those of real films by about 2 eV either way. Silica's is 9.9 eV against a measured 8.9 (Afanas'ev and Stesmans, 2000), and MgO's barriers on GaN are 2.3 eV for holes and 0.1 for electrons, against a measured 1.2 and 2.8 (Supardan and colleagues, 2019)."], "quench_ps": 13.8, "partly_crystallised": false, "density_g_cm3": 5.693, "optical_permittivity_zz": 3.604, "gap_ev": {"r2scan": 3.702, "hse06": 4.716, "dielectric_dependent_pbe0": 5.708, "dielectric_dependent_pbe0_with_vibrations": 5.58}, "cations": {"Ge": {"anions_around": 4.133, "median_bond_angstrom": 1.762}, "Pr": {"anions_around": 7.318, "median_bond_angstrom": 2.496}}, "largest_force_left_ev_angstrom": 0.057, "structure_from_learned_potential": {"lattice_angstrom": [[11.583, 0.0, 0.0], [0.0, 11.583, 0.0], [0.0, 0.0, 11.583]], "sites_fractional": [["Ge", 0.2593, 0.085, 0.0345], ["O", 0.6876, 0.8897, 0.7194], ["O", 0.2379, 0.8646, 0.845], ["Pr", 0.9892, 0.5068, 0.7526], ["Ge", 0.547, 0.1579, 0.6563], ["Pr", 0.6969, 0.9814, 0.9276], ["Pr", 0.3297, 0.3883, 0.7579], ["Pr", 0.3275, 0.0207, 0.7359], ["O", 0.9783, 0.3627, 0.3442], ["O", 0.7968, 0.5926, 0.3833], ["O", 0.8965, 0.1017, 0.4553], ["Pr", 0.9422, 0.0081, 0.2874], ["O", 0.8656, 0.2495, 0.6482], ["O", 0.1571, 0.0986, 0.5], ["O", 0.789, 0.4943, 0.8131], ["Pr", 0.7808, 0.2767, 0.8458], ["Pr", 0.2467, 0.7145, 0.704], ["O", 0.646, 0.2084, 0.5526], ["Ge", 0.5757, 0.7966, 0.7539], ["Pr", 0.0263, 0.9481, 0.8538], ["O", 0.4737, 0.3983, 0.1627], ["O", 0.1202, 0.3463, 0.7051], ["O", 0.4968, 0.0314, 0.5857], ["O", 0.9368, 0.4707, 0.5642], ["Pr", 0.374, 0.8006, 0.0004], ["Ge", 0.6465, 0.6179, 0.3767], ["O", 0.1145, 0.0781, 0.9955], ["O", 0.8544, 0.0634, 0.8192], ["Pr", 0.575, 0.1188, 0.3762], ["Ge", 0.6382, 0.8355, 0.2224], ["Ge", 0.1067, 0.2473, 0.8244], ["O", 0.0039, 0.7343, 0.95], ["Pr", 0.2662, 0.1796, 0.3218], ["O", 0.2404, 0.8969, 0.592], ["Ge", 0.1046, 0.4457, 0.3386], ["Ge", 0.1043, 0.6308, 0.9904], ["O", 0.8163, 0.6703, 0.6491], ["Ge", 0.3014, 0.5452, 0.4775], ["O", 0.6064, 0.6452, 0.776], ["O", 0.5463, 0.8377, 0.8971], ["Ge", 0.8859, 0.785, 0.0696], ["O", 0.7082, 0.237, 0.2807], ["O", 0.1362, 0.1143, 0.7587], ["O", 0.8936, 0.1352, 0.1422], ["O", 0.4421, 0.8079, 0.684], ["Pr", 0.4378, 0.8411, 0.4749], ["Pr", 0.6159, 0.5492, 0.9768], ["O", 0.6157, 0.4675, 0.3521], ["O", 0.5724, 0.6894, 0.4809], ["O", 0.6607, 0.4669, 0.6086], ["O", 0.2128, 0.6802, 0.0866], ["O", 0.2851, 0.9626, 0.1295], ["Pr", 0.4964, 0.2384, 0.0207], ["O", 0.8025, 0.6572, 0.0613], ["O", 0.2581, 0.6888, 0.4634], ["Pr", 0.8869, 0.5331, 0.1939], ["Ge", 0.7738, 0.2267, 0.1457], ["O", 0.4387, 0.6224, 0.0223], ["O", 0.2138, 0.3018, 0.9154], ["O", 0.4785, 0.1003, 0.1914], ["O", 0.0685, 0.6602, 0.6586], ["O", 0.1905, 0.3828, 0.2325], ["O", 0.4448, 0.285, 0.3837], ["O", 0.2819, 0.2112, 0.1147], ["O", 0.6406, 0.366, 0.9559], ["O", 0.3798, 0.0149, 0.3662], ["Pr", 0.0529, 0.2607, 0.1015], ["O", 0.7723, 0.8757, 0.1686], ["Ge", 0.4793, 0.4111, 0.3117], ["Ge", 0.1117, 0.9578, 0.536], ["O", 0.0597, 0.5896, 0.3215], ["Ge", 0.4157, 0.9604, 0.221], ["O", 0.8674, 0.8959, 0.9704], ["Pr", 0.3051, 0.4758, 0.0653], ["O", 0.6904, 0.1604, 0.0357], ["O", 0.0954, 0.1261, 0.2531], ["O", 0.4148, 0.2206, 0.6952], ["Pr", 0.1768, 0.7624, 0.274], ["O", 0.3475, 0.5368, 0.6192], ["O", 0.8416, 0.358, 0.1078], ["Pr", 0.7731, 0.3698, 0.4862], ["O", 0.6075, 0.9124, 0.3493], ["O", 0.4212, 0.4088, 0.9232], ["O", 0.986, 0.7919, 0.1844], ["O", 0.0456, 0.5099, 0.0617], ["O", 0.9991, 0.9405, 0.6376], ["O", 0.9794, 0.2886, 0.8945], ["O", 0.1843, 0.5768, 0.8702], ["Ge", 0.7184, 0.5698, 0.699], ["O", 0.3738, 0.8156, 0.2696], ["O", 0.3837, 0.5249, 0.3506], ["Pr", 0.948, 0.676, 0.5071], ["O", 0.623, 0.1384, 0.7863], ["O", 0.5304, 0.8892, 0.1258], ["O", 0.3721, 0.0728, 0.9336], ["Pr", 0.0267, 0.2531, 0.5384], ["O", 0.1905, 0.4347, 0.4665], ["O", 0.626, 0.6836, 0.2382], ["Pr", 0.809, 0.0429, 0.6289], ["O", 0.0671, 0.8764, 0.4136]]}, "structure_after_r2scan": {"lattice_angstrom": [[11.692, -0.324, 0.163], [-0.324, 11.315, -0.11], [0.163, -0.11, 11.471]], "sites_fractional": [["Ge", 0.2535, 0.0761, 0.037], ["O", 0.6852, 0.8959, 0.7136], ["O", 0.2377, 0.8587, 0.851], ["Pr", 0.9911, 0.4908, 0.7414], ["Ge", 0.5581, 0.1527, 0.6683], ["Pr", 0.7038, 0.976, 0.9381], ["Pr", 0.3441, 0.3886, 0.7515], ["Pr", 0.3283, 0.0179, 0.7395], ["O", 0.9721, 0.3603, 0.3278], ["O", 0.7994, 0.6028, 0.3762], ["O", 0.8978, 0.0987, 0.4581], ["Pr", 0.9389, 0.9992, 0.2874], ["O", 0.8741, 0.2621, 0.6555], ["O", 0.1619, 0.1075, 0.4994], ["O", 0.7929, 0.495, 0.8022], ["Pr", 0.7914, 0.2786, 0.8649], ["Pr", 0.2411, 0.7119, 0.7045], ["O", 0.6568, 0.2021, 0.5591], ["Ge", 0.5736, 0.796, 0.7496], ["Pr", 0.0261, 0.9389, 0.85], ["O", 0.4632, 0.3951, 0.1636], ["O", 0.1318, 0.3404, 0.693], ["O", 0.4943, 0.0298, 0.5896], ["O", 0.9429, 0.4714, 0.5475], ["Pr", 0.3735, 0.8062, 0.0019], ["Ge", 0.651, 0.6253, 0.3765], ["O", 0.1098, 0.064, 0.002], ["O", 0.862, 0.0683, 0.8335], ["Pr", 0.5599, 0.1276, 0.3888], ["Ge", 0.6319, 0.844, 0.22], ["Ge", 0.1159, 0.2491, 0.8186], ["O", 0.008, 0.7267, 0.9552], ["Pr", 0.2704, 0.1804, 0.3142], ["O", 0.2338, 0.8984, 0.5951], ["Ge", 0.1003, 0.4485, 0.3272], ["Ge", 0.1063, 0.6249, 0.9901], ["O", 0.8111, 0.682, 0.6356], ["Ge", 0.2942, 0.5457, 0.4737], ["O", 0.6087, 0.6443, 0.7742], ["O", 0.5458, 0.8388, 0.8954], ["Ge", 0.8843, 0.7763, 0.0655], ["O", 0.7115, 0.2384, 0.2935], ["O", 0.149, 0.1081, 0.7678], ["O", 0.8857, 0.1229, 0.1444], ["O", 0.4401, 0.8027, 0.6839], ["Pr", 0.4375, 0.8375, 0.4749], ["Pr", 0.6103, 0.5557, 0.9721], ["O", 0.6169, 0.4703, 0.3467], ["O", 0.5779, 0.6984, 0.483], ["O", 0.6584, 0.4675, 0.6012], ["O", 0.2127, 0.6793, 0.087], ["O", 0.2784, 0.959, 0.1402], ["Pr", 0.4973, 0.2387, 0.0198], ["O", 0.7966, 0.6444, 0.0644], ["O", 0.2529, 0.691, 0.4623], ["Pr", 0.8853, 0.5264, 0.1917], ["Ge", 0.7724, 0.2169, 0.1543], ["O", 0.4375, 0.6278, 0.0261], ["O", 0.2235, 0.3115, 0.9081], ["O", 0.4638, 0.1142, 0.1999], ["O", 0.0595, 0.6647, 0.667], ["O", 0.1902, 0.3856, 0.2236], ["O", 0.4375, 0.2934, 0.3949], ["O", 0.2769, 0.2124, 0.108], ["O", 0.65, 0.3685, 0.9728], ["O", 0.3733, 0.0136, 0.3744], ["Pr", 0.0501, 0.2552, 0.1034], ["O", 0.7657, 0.8824, 0.1575], ["Ge", 0.4767, 0.4171, 0.3124], ["Ge", 0.1133, 0.9634, 0.5374], ["O", 0.0587, 0.5938, 0.3162], ["Ge", 0.4132, 0.9631, 0.2259], ["O", 0.8614, 0.8715, 0.9534], ["Pr", 0.3055, 0.4723, 0.0571], ["O", 0.6811, 0.1535, 0.0471], ["O", 0.09, 0.1288, 0.2589], ["O", 0.4313, 0.2181, 0.7115], ["Pr", 0.1762, 0.7699, 0.2722], ["O", 0.3366, 0.5386, 0.6161], ["O", 0.8492, 0.3439, 0.1007], ["Pr", 0.7739, 0.3679, 0.4826], ["O", 0.6004, 0.9258, 0.3479], ["O", 0.4389, 0.415, 0.9159], ["O", 0.9756, 0.7948, 0.1859], ["O", 0.0458, 0.5008, 0.0634], ["O", 0.9971, 0.9457, 0.6389], ["O", 0.9922, 0.2924, 0.8927], ["O", 0.1848, 0.5732, 0.8658], ["Ge", 0.7214, 0.5724, 0.6935], ["O", 0.3742, 0.8121, 0.2683], ["O", 0.3869, 0.5325, 0.3522], ["Pr", 0.9554, 0.6791, 0.5047], ["O", 0.6353, 0.1374, 0.7949], ["O", 0.5292, 0.9014, 0.1251], ["O", 0.3716, 0.0626, 0.9398], ["Pr", 0.0264, 0.256, 0.5219], ["O", 0.1815, 0.4311, 0.4557], ["O", 0.6191, 0.6897, 0.2396], ["Pr", 0.8144, 0.0494, 0.6405], ["O", 0.0643, 0.8757, 0.4149]]}, "run_times": ["r²SCAN and HSE06 on the channel's crystal in our DFT code (4 atoms): 11 s on 16 vCPUs (Intel Xeon).", "melt, quench and vibrations of the glass with PET-MAD, 6 runs (100 atoms): 1,585 to 2,849 s each on 4 vCPUs (AMD EPYC).", "r²SCAN relaxation of the glass in our DFT code, 6 runs (100 atoms): 306 to 564 s each on 16 vCPUs (Intel Xeon).", "levels of the glass in our DFT code, once with HSE06 and twice with dielectric-dependent PBE0, 6 runs (100 atoms): 336 to 656 s each on 16 vCPUs (Intel Xeon).", "melt and quench of the insulator on the channel with PET-MAD, 10 runs (285 atoms): 837 to 1,664 s each on 16 vCPUs (AMD EPYC, Intel Xeon).", "r²SCAN relaxation of the stack in our DFT code, 10 runs (375 atoms): 678 to 1,646 s each on 16 vCPUs (Intel Xeon)."]}